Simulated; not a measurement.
{"formula": "Cr4RhPd", "space_group": "F-43m", "property": "magnetic moments under pressure", "method": {"name": "r²SCAN, from cells of slightly less and more volume with the shape and atoms relaxed, at 0 K", "program": "dft", "known_error": "In our tests of r²SCAN on three strongly magnetic metals, the net moment's fall with pressure was within 12% of the measured one in two of them, but three times too small in YFe₂, and in 29 crystals whose d ln m/d ln V was 1 or more, another meta-GGA found no magnetic order in half, and typically differed by a factor of two in the rest."}, "notes": ["r²SCAN can give V, Cr or Mn moments that are too large, or that the real metal lacks, and may then make it far too soft. In one test, on ten metals in which a third or more of the atoms were of those elements and had at least 1 μB, three bulk moduli were 24 to 43% below the measured ones, and the rest within 18%.", "The remaining notes are on the crystal's structure and ground state.", "r²SCAN can give a metal moments that are too large, or that the real one lacks, and can choose the wrong order."], "caution": "The crystal's structure or ground state is in some doubt; see the notes after the results.", "values": {"log_moment_slope_with_log_volume": 1.99, "hydrostatic_bulk_modulus_GPa": 117}, "structure": {"cell": {"a": 6.889}, "sites": [["Cr", "16e", 0.6246, 0.6246, 0.6246], ["Rh", "4a", 0, 0, 0], ["Pd", "4c", 0.25, 0.25, 0.25]], "relaxed_in": "r²SCAN", "starting_structure": "a calculated one from the Alexandria database"}, "ground_state": {"method": "r²SCAN", "program": "dft", "energy_above_hull_meV_per_atom": 327, "magnetic_order": "antiferromagnetic"}, "notes_on_the_results": {"notes": ["With 2% less and more volume (steps of 0.02 in ln V), and the shape and atoms relaxed, in the same magnetic order, the pressure changes by +2.43 and −2.26 GPa, which is a bulk modulus of 117 GPa.", "The integral of the spin density's size, which is 1.88 μB per atom, changes by −4.15% when squeezed and by +3.81% when stretched, so d ln m/d ln V is 1.99.", "The remaining notes are on the crystal's structure and ground state.", "In its magnetic order, a distortion strains the crystal by up to 2.0% and shifts atoms by up to 0.05 Å, which is averaged out in the structure that is given."]}, "run_times": {"this_property": ["r²SCAN relaxation in a fixed cell, 6 runs (12 atoms, 500 k-points, spin-polarised): from 47 s (1 step) to 2.3 min (4 steps) on 16 vCPUs (Intel Xeon), summing to 8.6 min."]}}